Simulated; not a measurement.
{"formula": "Sc2S3", "space_group": "P-1", "property": "Bader charges", "method": {"name": "r²SCAN, with Bader's analysis of the density", "program": "our DFT code", "known_error": "In our tests on over 100 crystals, our DFT code's and VASP's mean charges of an element differed by 0.01 e in the median, and by about 0.3 e at most, in perchlorates, where our DFT code's match a calculation with all the electrons."}, "notes": ["A Bader charge is not an oxidation state: in a salt it's usually smaller, and in an alloy it also counts how the atoms share the space.", "Our own script averages the atoms' charges, and gives any maximum of the density on a bond between two like atoms of a non-metal or metalloid to those atoms.", "The remaining notes are on the crystal's structure and ground state.", "The gap in r²SCAN is typically 20 to 30% too narrow, by our tests."], "caution": "The crystal's structure or ground state is in some doubt; see the notes after the results.", "values": {"mean_charges_e": {"Sc": 1.88, "S": -1.25}, "mean_basin_volumes_Å3": {"Sc": 10.1, "S": 29.1}}, "structure": {"cell": {"a": 6.41, "b": 6.409, "c": 12.266, "alpha": 79.98, "beta": 85.02, "gamma": 60.04}, "sites": [["Sc", "1a", 0, 0, 0], ["Sc", "1g", 0, 0.5, 0.5], ["Sc", "2i", 0.3324, 0.3327, 0], ["Sc", "2i", 0.3329, 0.8409, 0.4778], ["Sc", "2i", 0.3349, 0.7474, 0.7531], ["S", "2i", 0.0086, 0.7069, 0.8806], ["S", "2i", 0.0258, 0.1134, 0.6186], ["S", "2i", 0.3214, 0.4858, 0.6185], ["S", "2i", 0.3335, 0.0309, 0.8806], ["S", "2i", 0.343, 0.6171, 0.1213], ["S", "2i", 0.3467, 0.218, 0.3815]], "relaxed_in": "r²SCAN", "starting_structure": "a guess, made by putting other elements into another crystal's structure, and relaxing or resizing it with learned potentials"}, "ground_state": {"method": "r²SCAN", "program": "our DFT code", "energy_above_hull_meV_per_atom": 12, "magnetic_order": "none"}, "notes_on_the_results": {"notes": ["The remaining notes are on the crystal's structure and ground state.", "The crystal lies 12 meV per atom above another structure of this formula, one from the Materials Project in space group Fddd."]}, "run_times": {"this_property": ["Our DFT code, r²SCAN single point with Bader charges (20 atoms, 108 k-points): 18 s on 16 vCPUs (AMD EPYC)."]}}